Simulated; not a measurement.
{"formula": "La4PTe3", "space_group": "Cmmm", "property": "plasma frequency and Fermi velocity", "method": {"name": "r²SCAN+rVV10", "program": "The DFT code and BoltzTraP2 26.3.1", "known_error": "In our tests on 28 metals, its plasma frequencies missed the measured ones by 13% in the median and were mostly too high, most of all in the magnets Fe and FeSn, at 1.7 and 2.6 times the measured."}, "notes": ["BoltzTraP2 interpolated the bands from 952 irreducible k-points. The sums over the Fermi surface are at 300 K, without spin–orbit coupling. The plasma frequency is Drude's, unscreened. All electrons are taken to have one mean free path λ, which isn't calculated. Correlations that make electrons heavier are left out."], "values": {"plasma_frequency_eV": 2.73, "rms_fermi_velocity_1e5_m_per_s": 4.32, "resistivity_times_mean_free_path_1e-16_ohm_m2": 30.4, "lowest_plasma_frequency_eV": 2.49, "highest_plasma_frequency_eV": 2.86, "resistivity_times_mean_free_path_along_best_axis_1e-16_ohm_m2": 28.3, "resistivity_times_mean_free_path_along_worst_axis_1e-16_ohm_m2": 35.3}, "structure": {"cell": {"a": 9.12, "b": 12.735, "c": 4.442}, "sites": [["La", "4g", 0.2788, 0, 0], ["La", "4j", 0, 0.267, 0.5], ["P", "2c", 0.5, 0, 0.5], ["Te", "2d", 0, 0, 0.5], ["Te", "4e", 0.25, 0.25, 0]], "relaxed_in": "r²SCAN+rVV10", "starting_structure": "a calculated one from the Alexandria database"}, "ground_state": {"method": "r²SCAN+rVV10", "program": "dft", "energy_above_hull_meV_per_atom": 6, "magnetic_order": "none"}, "notes_on_the_results": {"notes": ["The plasma frequency is 2.86 eV along c, 2.82 along b and 2.49 along a, with a root mean square of 2.73. On their own k-mesh, these sums have 0.49 states per eV and atom at the Fermi level.", "The resistivity times λ is 28.3 × 10⁻¹⁶ Ω m² along b, 28.5 along c and 35.3 along a, with a harmonic mean of 30.4."]}, "run_times": {"this_property": ["r²SCAN+rVV10 single point with band energies, 7 runs (8 atoms, 180 k-points): from 12 s (bands at 58 k-points) to 53 s (bands at 320 k-points) on 16 vCPUs (Intel Xeon), summing to 3.7 min.", "BoltzTraP2, band interpolation and Boltzmann transport, 4 runs (8 atoms, 4 bands): from 3 s (58 irreducible k-points) to 7 s (952 irreducible k-points) on 4 vCPUs (AMD EPYC), summing to 18 s.", "Together these used 61 vCPU-minutes."]}}